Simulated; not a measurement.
{"formula": "KAgZrSe3", "space_group": "Cmcm", "property": "relaxed structure and formation energy", "method": {"name": "r²SCAN+rVV10", "program": "dft"}, "notes": ["A learned potential took the relaxation's first steps, and DFT finished it. No distortion of lower symmetry was looked for, except any that an order of spins or orbitals brings, so the crystal may be unstable against one.", "The hull is built from a list of measured and predicted phases of these elements, in the same method. Most of those were relaxed by a learned potential and then loosely by DFT, which in a few left the potential's cell as it was.", "In our tests the cohesive energies of 22 transition metals missed by 0.4 eV per atom on average, and a compound carries its elements' errors in proportion.", "A label such as Se1 counts that element's sites, in the structure's order.", "The formation energy is relative to bcc K, fcc Ag, ω-Zr (lower in r²SCAN+rVV10 than its usual form) and trigonal Se.", "r²SCAN+rVV10 puts Cu's and Ag's filled d levels too high, so such a compound's gap is typically 0.6 to 1.1 eV too narrow, and can close."], "caution": "Some of these results are doubtful; see the notes after them.", "structure": {"cell": {"a": 3.96, "b": 14.469, "c": 10.455}, "sites": [["K", "4c", 0, 0.2508, 0.25], ["Ag", "4c", 0, 0.5471, 0.25], ["Zr", "4a", 0, 0, 0], ["Se", "4c", 0, 0.9302, 0.25], ["Se", "8f", 0, 0.3712, 0.5341]], "relaxed_in": "r²SCAN+rVV10", "before_relaxation": {"source": "a calculated one, made by putting other elements into a structure from the Materials Project or the Crystallography Open Database and relaxing it with the learned potential PET-OMat", "space_group": "Cmcm", "cell": {"a": 4.001, "b": 15.024, "c": 10.479}, "sites": [["K", "4c", 0, 0.2484, 0.25], ["Ag", "4c", 0, 0.5421, 0.25], ["Zr", "4a", 0, 0, 0], ["Se", "4c", 0, 0.9292, 0.25], ["Se", "8f", 0, 0.3759, 0.5349]]}}, "values": {"formation_energy_eV_per_atom": -1.226, "energy_above_hull_meV_per_atom": 39, "cohesive_energy_eV_per_atom": 4.26, "band_gap_eV": 0.65, "gap_is_direct": true, "least_direct_gap_eV": 0.65, "density_g_per_cm3": 5.27, "volume_Å3_per_atom": 24.96, "magnetic_order": "none", "dimensions_of_bonding": 3, "is_polar": false, "nearest_neighbours_Å": {"Ag–Se": 2.55, "Zr–Se": 2.74, "K–Se": 3.26}, "neighbours": {"K": "8 Se (2 at 3.26, 2 at 3.44 and 4 at 3.48 Å)", "Ag": "4 Se (2 at 2.55 and 2 at 2.60 Å) and 4 Zr at 3.35 Å [AgSe₄ tetrahedron, angles 99 to 125°]", "Zr": "6 Se (4 at 2.74 and 2 at 2.80 Å) and 4 Ag at 3.35 Å [ZrSe₆ octahedron, angles 83 to 97°]", "Se1": "2 Ag at 2.60 Å, 2 Zr at 2.80 Å and 2 K at 3.26 Å", "Se2": "1 Ag at 2.55 Å, 2 Zr at 2.74 Å and 3 K (1 at 3.44 and 2 at 3.48 Å)"}, "shortest_distances_of_other_pairs_Å": {"K–Ag": 3.55, "K–K": 3.96, "Ag–Ag": 3.96, "Zr–Zr": 3.96}, "lowest_mixture_of_other_formulas": [{"formula": "ZrSe2", "space_group": "P-3m1", "share_of_atoms": 0.333, "formation_energy_eV_per_atom": -1.57, "structure_is_from": "the Materials Project"}, {"formula": "KAg3Se2", "space_group": "C2/m", "share_of_atoms": 0.333, "formation_energy_eV_per_atom": -0.496, "structure_is_from": "the Materials Project"}, {"formula": "K2ZrSe3", "space_group": "C2/m", "share_of_atoms": 0.333, "formation_energy_eV_per_atom": -1.59, "structure_is_by_analogy": true}], "energy_above_that_mixture_meV_per_atom": -7}, "notes_on_the_results": {"notes": ["With a gap as narrow as this crystal's, r²SCAN+rVV10 can put the wrong valley lowest, as it does in Ge.", "Through its 4 Se, Ag shares edges with 4 Zr, and corners with 2 Ag (Ag–Se–Ag 99°). Through its 6 Se, Zr shares edges with 4 Ag and 2 Zr, and corners with 2 Zr (Zr–Se–Zr 138°). That count leaves out K.", "The crystal lies 39 meV per atom above another structure of this formula, one from Alexandria in space group P2_1/m. That structure has a formation energy of −1.265 eV per atom and 25.4 Å³ per atom, and is listed with 12 atoms in its primitive cell. On its own mesh of k-points, that structure's gap is 0.7 eV in r²SCAN+rVV10 (a full calculation, which looks between those k-points, may find it up to 1 eV narrower, or closed).", "No moments survive from a start with parallel spins.", "The band gap is direct, at Γ."], "on_the_method": {"known_error": "On compounds with a large volume per atom in our tests, it missed measured formation enthalpies by 0.06 eV per atom and volumes by 1.7% on average. Its competing phases and elements may have used any of our builds. Put on one zero, their energies agreed within 0.13 meV per atom in nine of ten, but about one magnetic run in fifty ended in another state."}}, "run_times": {"relaxation_and_ground_state": ["The learned potential PET-MAD, first guess at the structure, which DFT may not use (12 atoms): 11 s on 4 vCPUs (Intel Xeon).", "r²SCAN+rVV10 single point, 2 runs (12 atoms): 21 s (48 k-points, spin-polarised) and 21 s (144 k-points) on 4 vCPUs.", "r²SCAN+rVV10 single point (12 atoms, 192 k-points): 8 s on 16 vCPUs (AMD EPYC).", "r²SCAN+rVV10 relaxation (12 atoms, 81 k-points, 6 steps): 9 s on 16 vCPUs (AMD EPYC).", "r²SCAN+rVV10 single point with band energies (12 atoms, 96 k-points, bands at 99 k-points): 16 s on 16 vCPUs (AMD EPYC).", "r²SCAN+rVV10 single point with band energies (12 atoms, 96 k-points, bands at 4 k-points): 15 s on 4 vCPUs (AMD EPYC).", "Together these used 13 vCPU-minutes."]}}